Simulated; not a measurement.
{"material": "amorphous SiO₂/largely crystalline HfO₂ with an oxide layer of 75% Al and 25% Po", "family": "dipole layers between amorphous silica and largely crystalline hafnia", "design": {"dopant": "Po", "codopant": "Al", "share": 75}, "added_cations_1e14_per_cm2": {"Al": 5.44, "Po": 1.81}, "method": "Learned potentials made this structure. NEP89 quenched the two films, and PET-MAD relaxed them, and then, with every mass set to 25 u, melted the middle of the stack at 5000 K, held it at 3200 K for 4.5 ps, cooled it to 1400 K in 9 ps and then to 100 K, and relaxed it. r²SCAN at 500 eV (PAW, Γ point, dipole correction) then relaxed it for up to 12 steps, towards 0.12 eV/Å. Atoms tagged 0 stayed where the potentials put them, and those tagged 2 moved as one body. The undoped stacks' and crystalline oxides' values were calculated beforehand in the DFT code, with the same PAW files. A threshold shift is the vacuum step of a blank, which is the same stack with a layer of HfO₂, less this stack's.", "check_against_measurements": "This method missed its check: for six elements, differences between mean shifts were 0.32 V off, where 0.25 was allowed and predicting no change gives 0.44. That supports a large change's direction, and not its size. The other quantities are unchecked. Measured with Al alone, in other stacks: +40 mV for each 10¹⁴/cm² (Suarez-Segovia et al., IEEE Electron Device Letters), and +0.12 V for 0.56 nm of its oxide (Zheng et al., IEEE Transactions on Electron Devices, 2022). No measured shift was compared for Po.", "limits": "There is no silicon channel, gate metal or fixed charge, and the layer was put at the interface by hand. The potentials have no explicit long-range electrostatics. PET-MAD's energies favour large dipoles more than r²SCAN's do, so it probably exaggerates differences between layers. The slab's free faces can set its gap. The melt's height is fixed by an assumed volume for each oxide, which the added thickness mostly repeats.", "note": "This is one small glass. Its step scatters from glass to glass by 0.6 to 1.2 V, depending on the layer, so only the mean of many is a prediction. A state's shares are as the DFT code divides it among the atoms, and another division would give other shares.", "zero_of_the_shifts": "The blank only adds HfO₂ to HfO₂, which should shift nothing, yet its vacuum step lies 0.26 ± 0.05 V from that of the stack with no layer, for an unknown cause. So the zero of these shifts is unsure by about that much, and those from the blank were mostly more negative than the measured ones.", "threshold_shift_of_all_cells_V": {"mean": -0.368, "standard_error": 0.079, "cells": 126, "mean_from_the_stack_with_no_layer": -0.106}, "r2SCAN": {"vacuum_step_hafnia_less_silica_eV": -2.425, "slab_gap_eV": 3.447, "highest_filled_state_shares": {"O": 0.94, "Si": 0.01, "Hf": 0.01, "Al": 0.04, "Po": 0.0}, "lowest_empty_state_shares": {"O": 0.46, "Si": 0.01, "Hf": 0.09, "Al": 0.0, "Po": 0.43}, "threshold_shift_V": 0.6, "largest_force_left_eV_per_angstrom": 0.094, "dopants": {"Al": {"effective_coordination_number": 4.14, "oxygen_bond_angstrom": 1.806, "share_of_its_oxygens_on_Si": 0.44, "share_of_its_oxygens_on_Hf": 0.44}, "Po": {"effective_coordination_number": 3.13, "oxygen_bond_angstrom": 2.029, "share_of_its_oxygens_on_Si": 0.43, "share_of_its_oxygens_on_Hf": 0.71}}, "Si_O_Si_bridges": 44, "oxygens_on_one_Si": 9, "O_O_bonds": 0}, "structure_from_the_learned_potentials": {"cell_angstrom": [10.5, 10.5, 29.0], "elements": "O Si O O O O O O Si Si O O O Si O O O Si O O Si O O O Si Si O Si Si Si Si O O O O O O Si Si O Si O Si O O O O O Si Si O O O Si O O O Si O O Si O Si O O Si Si O O O O O Hf O O O Hf O O O O O O O O O Hf O Hf O O O O O O O Hf O O O O O Hf O Hf O O O Hf O Hf Hf Hf O O O Hf O Hf Hf O O O Hf Hf O Hf O Hf O O Hf O O O Hf O Hf Hf Hf O Hf O O O O O Al O Al Al O Po Al Po O O O O Al O O O O Al", "tags": "110000110001111101010001101100011000100010010101110001001001010101101000212111222211222212122122111221111212222212121111211221222122111112122111111111111111111111111", "positions_angstrom": [[0.96, 4.728, 11.692], [0.665, 1.33, 9.473], [7.84, 9.416, 5.833], [8.157, 5.403, 7.623], [1.144, 0.239, 6.08], [3.814, 4.537, 5.821], [6.967, 8.787, 10.427], [7.046, 0.847, 9.696], [5.002, 1.686, 6.356], [2.759, 5.348, 6.783], [5.724, 2.92, 5.61], [9.694, 8.405, 17.474], [4.758, 10.197, 10.23], [4.313, 9.598, 11.71], [4.353, 8.003, 11.193], [6.297, 6.819, 12.216], [7.448, 3.324, 9.131], [8.61, 4.418, 13.671], [1.737, 1.59, 8.202], [2.77, 9.414, 12.287], [8.158, 5.497, 5.995], [0.932, 2.723, 5.882], [3.029, 6.828, 6.202], [9.414, 4.962, 9.932], [9.912, 8.402, 11.981], [9.995, 9.21, 8.886], [9.892, 8.558, 10.362], [10.22, 4.052, 11.015], [6.322, 9.556, 6.399], [4.019, 7.942, 6.817], [8.679, 4.283, 8.673], [5.23, 5.682, 10.177], [1.034, 7.296, 15.18], [1.177, 5.092, 6.682], [6.14, 9.698, 8.017], [0.122, 8.522, 5.837], [9.124, 0.674, 17.806], [4.744, 5.787, 8.679], [5.435, 4.437, 6.064], [9.903, 0.354, 8.935], [4.804, 6.506, 11.545], [5.652, 0.36, 5.739], [0.051, 3.935, 6.46], [6.605, 3.459, 16.176], [9.838, 3.474, 7.855], [5.384, 2.649, 10.556], [8.956, 8.503, 7.873], [1.461, 0.535, 10.668], [1.608, 0.011, 12.202], [6.288, 2.216, 9.278], [4.578, 7.365, 8.254], [5.369, 8.294, 5.986], [9.338, 4.465, 5.506], [6.856, 8.315, 11.982], [8.583, 6.984, 5.595], [2.973, 9.179, 6.727], [10.48, 2.584, 10.305], [1.333, 9.26, 6.684], [5.412, 1.902, 7.901], [3.7, 5.68, 12.314], [9.041, 8.372, 6.251], [4.024, 3.1, 13.17], [1.845, 1.586, 6.582], [8.366, 8.468, 12.574], [5.596, 4.886, 7.626], [4.184, 2.41, 11.608], [6.221, 9.955, 9.588], [3.397, 1.702, 6.173], [0.098, 9.843, 12.544], [3.217, 5.222, 8.366], [0.969, 8.95, 8.24], [6.674, 5.241, 5.366], [6.508, 7.77, 23.208], [8.923, 0.47, 15.001], [10.465, 6.031, 23.582], [4.321, 5.977, 19.498], [7.818, 9.33, 17.531], [1.223, 9.529, 19.688], [2.406, 9.527, 23.629], [5.211, 9.518, 23.578], [2.725, 4.272, 21.805], [0.006, 4.283, 21.618], [4.023, 9.521, 19.97], [1.456, 1.179, 18.341], [2.407, 6.021, 23.623], [7.981, 0.773, 21.817], [6.507, 0.77, 23.205], [7.653, 9.523, 23.634], [3.473, 5.91, 17.409], [0.012, 0.774, 21.621], [7.002, 7.547, 18.205], [10.457, 2.534, 23.572], [2.731, 0.772, 21.814], [7.11, 8.935, 15.728], [5.262, 7.764, 21.62], [7.984, 7.777, 21.824], [5.057, 2.13, 16.682], [9.329, 2.47, 19.983], [4.095, 0.608, 17.783], [5.254, 4.269, 21.612], [2.401, 2.526, 23.624], [4.901, 0.948, 14.904], [5.17, 0.788, 19.515], [9.212, 9.47, 19.93], [2.686, 9.525, 18.308], [0.014, 7.788, 21.629], [7.49, 0.864, 12.88], [7.978, 4.278, 21.812], [3.845, 6.021, 22.095], [7.648, 2.523, 23.623], [9.096, 6.027, 22.108], [1.257, 4.275, 23.201], [6.695, 10.487, 14.574], [5.26, 0.766, 21.617], [9.545, 6.138, 19.875], [5.21, 6.014, 23.574], [5.443, 7.922, 19.311], [1.813, 1.099, 13.404], [10.45, 7.928, 19.401], [5.216, 4.03, 19.431], [5.206, 2.522, 23.57], [7.016, 4.782, 19.269], [4.094, 8.026, 17.842], [1.263, 7.777, 23.212], [1.258, 0.776, 23.206], [1.613, 9.892, 16.503], [3.847, 9.522, 22.1], [7.653, 6.02, 23.632], [9.091, 2.527, 22.098], [7.092, 4.973, 13.953], [10.463, 9.535, 23.592], [3.842, 2.523, 22.094], [9.024, 3.88, 17.428], [4.057, 2.477, 20.08], [4.335, 4.003, 17.627], [8.653, 2.164, 16.453], [6.09, 2.276, 18.56], [6.503, 4.271, 23.2], [10.357, 0.713, 19.44], [9.1, 9.527, 22.112], [2.732, 7.775, 21.816], [8.879, 4.323, 19.289], [6.471, 9.816, 19.058], [8.656, 2.964, 14.484], [4.856, 5.966, 15.932], [2.858, 2.243, 15.709], [1.577, 7.637, 18.018], [1.619, 3.714, 15.604], [4.21, 0.872, 12.28], [2.579, 4.327, 12.394], [3.487, 1.574, 13.963], [1.732, 4.613, 14.078], [6.806, 5.477, 15.941], [0.655, 6.176, 13.92], [9.373, 1.367, 13.229], [0.238, 7.193, 12.534], [5.767, 9.362, 12.773], [9.02, 3.815, 12.194], [6.874, 0.973, 16.43], [0.731, 8.273, 16.494], [2.846, 3.078, 11.07], [0.349, 2.403, 15.988], [9.616, 5.422, 14.346], [1.944, 4.905, 16.838], [1.526, 1.207, 16.574]]}, "structure_after_r2SCAN": {"cell_angstrom": [10.5, 10.5, 29.0], "elements": "O Si O O O O O O Si Si O O O Si O O O Si O O Si O O O Si Si O Si Si Si Si O O O O O O Si Si O Si O Si O O O O O Si Si O O O Si O O O Si O O Si O Si O O Si Si O O O O O Hf O O O Hf O O O O O O O O O Hf O Hf O O O O O O O Hf O O O O O Hf O Hf O O O Hf O Hf Hf Hf O O O Hf O Hf Hf O O O Hf Hf O Hf O Hf O O Hf O O O Hf O Hf Hf Hf O Hf O O O O O Al O Al Al O Po Al Po O O O O Al O O O O Al", "tags": "110000110001111101010001101100011000100010010101110001001001010101101000212111222211222212122122111221111212222212121111211221222122111112122111111111111111111111111", "positions_angstrom": [[0.988, 4.744, 11.714], [0.682, 1.312, 9.449], [7.84, 9.416, 5.833], [8.157, 5.403, 7.623], [1.144, 0.239, 6.08], [3.814, 4.537, 5.821], [6.95, 8.716, 10.365], [7.028, 0.817, 9.717], [5.002, 1.686, 6.356], [2.759, 5.348, 6.783], [5.724, 2.92, 5.61], [9.873, 8.069, 17.158], [4.717, 10.073, 10.149], [4.261, 9.474, 11.617], [4.316, 7.873, 11.141], [6.29, 6.742, 12.189], [7.448, 3.324, 9.131], [8.656, 4.292, 13.568], [1.737, 1.59, 8.202], [2.724, 9.275, 12.199], [8.158, 5.497, 5.995], [0.932, 2.723, 5.882], [3.029, 6.828, 6.202], [9.455, 4.971, 9.908], [9.846, 8.335, 11.947], [9.995, 9.21, 8.886], [9.843, 8.537, 10.341], [10.276, 4.052, 10.963], [6.322, 9.556, 6.399], [4.019, 7.942, 6.817], [8.679, 4.283, 8.673], [5.241, 5.603, 10.164], [1.32, 6.976, 14.914], [1.177, 5.092, 6.682], [6.14, 9.698, 8.017], [0.122, 8.522, 5.837], [9.213, 0.362, 17.509], [4.744, 5.787, 8.679], [5.435, 4.437, 6.064], [9.903, 0.354, 8.935], [4.8, 6.396, 11.529], [5.652, 0.36, 5.739], [0.051, 3.935, 6.46], [6.621, 3.318, 15.921], [9.838, 3.474, 7.855], [5.379, 2.607, 10.524], [8.956, 8.503, 7.873], [1.425, 0.464, 10.64], [1.581, -0.109, 12.148], [6.3, 2.196, 9.256], [4.578, 7.365, 8.254], [5.369, 8.294, 5.986], [9.338, 4.465, 5.506], [6.818, 8.232, 11.902], [8.583, 6.984, 5.595], [2.973, 9.179, 6.727], [10.549, 2.586, 10.278], [1.333, 9.26, 6.684], [5.412, 1.902, 7.901], [3.72, 5.558, 12.316], [9.041, 8.372, 6.251], [4.04, 2.953, 13.075], [1.845, 1.586, 6.582], [8.299, 8.472, 12.543], [5.596, 4.886, 7.626], [4.163, 2.296, 11.515], [6.212, 9.922, 9.571], [3.397, 1.702, 6.173], [0.082, 9.734, 12.514], [3.217, 5.222, 8.366], [0.969, 8.95, 8.24], [6.674, 5.241, 5.366], [6.672, 7.482, 22.879], [8.946, 0.302, 14.716], [10.628, 5.744, 23.252], [4.391, 5.745, 19.234], [7.996, 9.004, 17.29], [1.362, 9.249, 19.359], [2.57, 9.24, 23.299], [5.375, 9.231, 23.248], [2.888, 3.984, 21.475], [0.169, 3.995, 21.289], [4.174, 9.263, 19.661], [1.555, 0.902, 18.04], [2.57, 5.734, 23.293], [8.144, 0.485, 21.488], [6.67, 0.483, 22.875], [7.816, 9.236, 23.305], [3.467, 5.702, 17.167], [0.175, 0.487, 21.292], [7.14, 7.239, 17.921], [10.62, 2.247, 23.243], [2.894, 0.485, 21.484], [7.201, 8.736, 15.519], [5.425, 7.477, 21.29], [8.147, 7.49, 21.494], [5.109, 1.964, 16.417], [9.445, 2.18, 19.658], [4.223, 0.367, 17.516], [5.418, 3.981, 21.282], [2.564, 2.239, 23.294], [4.922, 0.749, 14.698], [5.348, 0.534, 19.194], [9.355, 9.151, 19.589], [2.85, 9.297, 18.005], [0.177, 7.501, 21.299], [7.406, 0.822, 12.688], [8.141, 3.991, 21.482], [4.008, 5.734, 21.766], [7.811, 2.236, 23.294], [9.259, 5.74, 21.778], [1.421, 3.988, 22.872], [6.738, 10.3, 14.379], [5.424, 0.478, 21.287], [9.682, 5.858, 19.562], [5.373, 5.727, 23.244], [5.571, 7.657, 19.009], [1.804, 0.957, 13.355], [10.629, 7.623, 19.085], [5.312, 3.792, 19.129], [5.369, 2.235, 23.241], [7.105, 4.566, 18.962], [4.244, 7.803, 17.542], [1.426, 7.49, 22.882], [1.421, 0.488, 22.877], [1.724, 9.611, 16.206], [4.01, 9.235, 21.771], [7.816, 5.732, 23.303], [9.254, 2.24, 21.769], [7.148, 4.863, 13.781], [10.626, 9.248, 23.263], [4.005, 2.235, 21.764], [9.09, 3.645, 17.165], [4.192, 2.193, 19.757], [4.398, 3.801, 17.356], [8.706, 1.924, 16.222], [6.232, 2.066, 18.286], [6.666, 3.984, 22.87], [10.473, 0.425, 19.124], [9.263, 9.24, 21.783], [2.895, 7.487, 21.487], [8.964, 4.059, 19.016], [6.618, 9.528, 18.75], [8.7, 2.805, 14.307], [4.846, 5.776, 15.676], [2.904, 2.029, 15.556], [1.768, 7.327, 17.721], [1.621, 3.47, 15.49], [4.144, 0.744, 12.146], [2.629, 4.181, 12.356], [3.499, 1.409, 13.83], [1.765, 4.341, 13.98], [6.78, 5.318, 15.737], [0.712, 5.915, 13.673], [9.291, 1.263, 12.972], [0.084, 7.071, 12.471], [5.711, 9.263, 12.672], [9.07, 3.736, 12.086], [6.915, 0.837, 16.146], [0.912, 7.966, 16.191], [2.821, 2.983, 10.999], [0.384, 2.129, 15.776], [9.69, 5.241, 14.28], [1.928, 4.623, 16.752], [1.576, 0.918, 16.277]]}, "run_times": ["melt and quench of 2 cells with the learned potential PET-MAD, 64 runs (165 atoms): 3,810 to 7,407 s each on 4 vCPUs (AMD EPYC).", "r²SCAN relaxation, 127 runs (165 atoms): 298 to 1,766 s each on 16 vCPUs (AMD EPYC, Intel Xeon).", "HSE06 single point, 4 runs (165 atoms): 636 to 881 s each on 16 vCPUs (AMD EPYC, Intel Xeon)."]}